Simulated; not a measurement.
{"formula": "ZrRu3C", "space_group": "Pm-3m", "property": "Raman spectrum", "method": {"name": "harmonic modes at Γ, from force constants by perturbation theory in r²SCAN", "program": "The DFT code, with our own scripts for the modes and their symmetries", "known_error": "In our tests on 8 metals, half of 23 measured Raman lines were met within 2.1%, but three were 13 to 15% off."}, "notes": ["The k-points can move a metal's low modes far: in our tests a denser mesh raised one by half in one metal, and made a large imaginary one real in another."], "structure": {"cell": {"a": 4.072}, "sites": [["Zr", "1a", 0, 0, 0], ["Ru", "3c", 0, 0.5, 0.5], ["C", "1b", 0.5, 0.5, 0.5]], "relaxed_in": "r²SCAN", "starting_structure": "a calculated one from the Materials Project"}, "values": {"lines_allowed_by_symmetry": 0, "strongest_line_cm-1": null, "strongest_line_percent_of_area": null, "strongest_line_efficiency_1e-9_per_cm_per_sr": 0, "total_efficiency_1e-9_per_cm_per_sr": 0, "lines": [], "optical_modes_by_where_symmetry_allows_them": {"infrared": "3T1u", "neither Raman nor infrared": "T2u"}}, "ground_state": {"method": "r²SCAN", "program": "dft", "energy_above_hull_meV_per_atom": 30, "magnetic_order": "none"}, "notes_on_the_results": {"notes": ["There is no first-order Raman line. Weaker scattering by pairs of phonons isn't calculated.", "A separate calculation of its harmonic spectrum, by frozen waves, found no imaginary mode at its own wavevectors."]}, "run_times": {"this_property": ["r²SCAN DFPT Γ-point phonons with their ground state (5 atoms, 1,372 k-points): 75 s on 16 vCPUs (AMD EPYC)."]}}